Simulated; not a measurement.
{"formula": "BaSrGa2Ge2", "space_group": "P6_3/mmc", "property": "relaxed structure and formation energy", "method": {"name": "r²SCAN", "program": "dft", "known_error": "On alloys and other crystals with few anions or none in our tests, it missed measured formation enthalpies by 0.05 eV per atom and volumes by 1.5% on average. Its competing phases and elements may have used any of our builds. Put on one zero, their energies agreed within 0.13 meV per atom in nine of ten, but about one magnetic run in fifty ended in another state."}, "notes": ["A learned potential took the relaxation's first steps, and DFT finished it. No distortion of lower symmetry was looked for, except any that an order of spins or orbitals brings, so the crystal may be unstable against one.", "The hull is built from a list of measured and predicted phases of these elements, in the same method. Most of those were relaxed by a learned potential and then loosely by DFT, which in a few left the potential's cell as it was.", "The states at the Fermi level are averaged over about 0.1 eV.", "Our list of phases has no other structure of this formula, so none was compared."], "structure": {"cell": {"a": 4.284, "c": 19.925}, "sites": [["Ba", "2b", 0, 0, 0.25], ["Sr", "2a", 0, 0, 0], ["Ga", "4f", "1/3", "2/3", 0.1341], ["Ge", "4f", "1/3", "2/3", 0.6082]], "relaxed_in": "r²SCAN", "before_relaxation": {"source": "a calculated one from the Open Quantum Materials Database", "space_group": "P6_3/mmc", "cell": {"a": 4.334, "c": 19.704}, "sites": [["Ba", "2b", 0, 0, 0.25], ["Sr", "2a", 0, 0, 0], ["Ga", "4f", "1/3", "2/3", 0.1358], ["Ge", "4f", "1/3", "2/3", 0.608]]}}, "values": {"formation_energy_eV_per_atom": -0.642, "energy_above_hull_meV_per_atom": 1, "cohesive_energy_eV_per_atom": 3.52, "band_gap_eV": 0.0, "states_at_fermi_level_per_eV_per_atom": 0.39, "unenhanced_sommerfeld_coefficient_mJ_per_K2_per_mol_of_atoms": 0.91, "density_g_per_cm3": 5.35, "volume_Å3_per_atom": 26.39, "magnetic_order": "none", "dimensions_of_bonding": 3, "is_polar": false, "nearest_neighbours_Å": {"Ga–Ge": 2.53, "Sr–Ge": 3.28, "Ba–Ga": 3.38}, "neighbours": {"Ba": "6 Ga at 3.38 Å and 6 Ge at 3.76 Å", "Sr": "6 Ge at 3.28 Å and 6 Ga at 3.64 Å", "Ga": "3 Ge at 2.53 Å, 3 Ba at 3.38 Å and 3 Sr at 3.64 Å", "Ge": "3 Ga at 2.53 Å, 3 Sr at 3.28 Å and 3 Ba at 3.76 Å"}, "lowest_mixture_of_other_formulas": [{"formula": "Sr2Ga3Ge", "space_group": "Fmmm", "share_of_atoms": 0.5, "formation_energy_eV_per_atom": -0.647, "structure_is_from": "OQMD"}, {"formula": "BaGe2", "space_group": "Pnma", "share_of_atoms": 0.25, "formation_energy_eV_per_atom": -0.631, "structure_is_from": "the Materials Project"}, {"formula": "BaGaGe", "space_group": "P6_3/mmc", "share_of_atoms": 0.25, "formation_energy_eV_per_atom": -0.647, "structure_is_from": "the Materials Project"}], "energy_above_that_mixture_meV_per_atom": 1}, "notes_on_the_results": {"notes": ["The formation energy is relative to bcc Ba, fcc Sr (ferromagnetic in r²SCAN, unlike the real metal; the moments lower that metal by about 8 meV per Sr atom), α-Ga and diamond Ge.", "The relaxed crystal is itself among the listed phases, one from OQMD.", "No moments survive from a start with parallel spins."]}, "run_times": {"relaxation_and_ground_state": ["The learned potential PET-MAD, first guess at the structure, which DFT may not use (12 atoms): 9 s on 4 vCPUs (AMD EPYC).", "r²SCAN single point, 4 runs (12 atoms): from 9 s (128 k-points, light settings) to 22 s (54 k-points, spin-polarised) on 4 vCPUs (AMD EPYC), summing to 65 s.", "r²SCAN relaxation (12 atoms, 162 k-points, 5 steps): 10 s on 16 vCPUs (AMD EPYC).", "r²SCAN single point with band energies (12 atoms, 162 k-points, bands at 90 k-points): 17 s on 16 vCPUs (AMD EPYC).", "Together these used 12 vCPU-minutes."]}}